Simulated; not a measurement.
{"formula": "TlMgTeI", "space_group": "P3m1", "property": "effective masses", "method": {"name": "r²SCAN+rVV10 without spin–orbit coupling or phonons, as the bare bands' conductivity masses, averaged over each edge's carriers at 300 K", "program": "The DFT code and BoltzTraP2 26.3.1", "known_error": "Without spin–orbit coupling, masses in compounds of Tl, Pb, Bi, Po or At can be far off, and in our tests on two lead chalcogenides were about four times the measured ones or more."}, "notes": ["A carrier's mass is the harmonic mean over directions.", "The distance to the next band is the least at one k-point, among the states within 0.1 eV of the edge.", "Spin–orbit coupling on its heavy atoms can change the masses markedly.", "The remaining notes are on the crystal's structure and ground state.", "Without spin–orbit coupling, the gap in r²SCAN+rVV10 of a halide of Tl or Pb is typically about 10% too narrow.", "With spin–orbit coupling a gap in r²SCAN+rVV10 is usually too narrow, so it needn't be nearer the real one than the gap without."], "caution": "Some of these results are doubtful; see the notes after them.", "structure": {"cell": {"a": 4.543, "c": 8.291}, "sites": [["Tl", "1a", 0, 0, 0], ["Mg", "1b", "1/3", "2/3", 0.4072], ["Te", "1c", "2/3", "1/3", 0.2857], ["I", "1b", "1/3", "2/3", 0.7385]], "relaxed_in": "r²SCAN+rVV10", "starting_structure": "a calculated one from the Alexandria database"}, "values": {"electron_mass_mₑ": 0.43, "electron_masses_by_direction_mₑ": {"in the ab plane": 0.58, "along c": 0.28}, "electron_density_of_states_mass_mₑ": 1.3, "effective_density_of_conduction_states_at_300_K_per_cm3": 3.7e+19, "conduction_bottom_at": "L", "distance_to_the_next_conduction_band_eV": 0.73, "hole_mass_mₑ": 0.59, "hole_masses_by_direction_mₑ": {"in the ab plane": 1.2, "along c": 0.29}, "hole_density_of_states_mass_mₑ": 0.79, "effective_density_of_valence_states_at_300_K_per_cm3": 1.8e+19, "valence_top_at": "A", "distance_to_the_next_valence_band_eV": 0.61}, "ground_state": {"method": "r²SCAN+rVV10", "program": "dft", "energy_above_hull_meV_per_atom": 55, "magnetic_order": "none"}, "notes_on_the_results": {"notes": ["With spin–orbit coupling the conduction bottom is at H, so the electrons' masses may differ from these."]}, "run_times": {"this_property": ["r²SCAN+rVV10 single point with band energies, 4 runs (4 atoms, 75 k-points): from 14 s (bands at 50 k-points) to 26 s (bands at 262 k-points) on 4 vCPUs (Intel Xeon), summing to 86 s.", "r²SCAN+rVV10 single point with band energies, 2 runs (4 atoms, 75 k-points, bands at 320 k-points): 11 to 19 s each on 16 vCPUs (Intel Xeon).", "BoltzTraP2, band interpolation and Boltzmann transport (4 atoms, 2 bands, 703 irreducible k-points): 34 s on 4 vCPUs (AMD EPYC).", "Together these used 16 vCPU-minutes."]}}